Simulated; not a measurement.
{"formula": "TaV2Se2S4", "space_group": "P3m1", "property": "band gap", "method": {"name": "HSE06, without phonons or spin–orbit coupling", "program": "dft", "known_error": "In our tests HSE06 left no gap in two magnets that are measured to have one of about 1 eV or more."}, "notes": ["The calculation keeps the crystal's symmetry, so it could miss a gap that needs orbitals or charges to order, or atoms to pair.", "Spin–orbit coupling, which is left out, can open a gap in a partly filled 4d or 5d shell.", "The remaining notes are on the crystal's structure and ground state.", "Without a U, r²SCAN+rVV10 can turn an insulating sulfide or selenide with moments into a metal, as r²SCAN did GaV₄S₈ in our tests, though most such metals had no gap in HSE06 either.", "r²SCAN+rVV10 can give a metal moments that are too large, or that the real one lacks, and can choose the wrong order."], "caution": "The crystal's structure or ground state is in some doubt; see the notes after the results.", "structure": {"cell": {"a": 3.285, "c": 19.097}, "sites": [["Ta", "1a", 0, 0, 0], ["V", "1a", 0, 0, 0.3573], ["V", "1b", "1/3", "2/3", 0.6709], ["Se", "1b", "1/3", "2/3", 0.0903], ["Se", "1b", "1/3", "2/3", 0.9098], ["S", "1a", 0, 0, 0.5948], ["S", "1a", 0, 0, 0.7471], ["S", "1b", "1/3", "2/3", 0.2811], ["S", "1b", "1/3", "2/3", 0.4335]], "relaxed_in": "r²SCAN+rVV10", "starting_structure": "a calculated one from the Alexandria database"}, "values": {"band_gap_eV": 0.0}, "ground_state": {"method": "r²SCAN+rVV10", "program": "dft", "energy_above_hull_meV_per_atom": 114, "band_gap_eV": 0.0, "band_gap_with_spin_orbit_eV": 0.0, "magnetic_order": "ferrimagnetic", "kind_of_order_is_decided_in_this_method": false}, "notes_on_the_results": {"notes": ["Neither spin has a gap at the Fermi level in HSE06.", "The remaining notes are on the crystal's structure and ground state.", "The magnetic order is undecided, since the lowest states are too close to rank with confidence.", "Spin–orbit coupling takes the ground state's density of states at the Fermi level from 0.20 to 0.26 per eV per atom."]}, "run_times": {"this_property": ["HSE06 single point with band energies, 2 runs (9 atoms, 144 k-points, bands at 9 k-points, spin-polarised): 1.7 to 5.2 min each on 16 vCPUs (AMD EPYC).", "PBEsol+U single point, 5 runs (9 atoms, 25 k-points, spin-polarised): 12 to 50 s each on 4 vCPUs, summing to 2.5 min.", "PBEsol+U search for the lowest filling of the orbitals (9 atoms, 25 k-points, spin-polarised, light settings): 1.8 min on 4 vCPUs (AMD EPYC).", "PBEsol+U single point (9 atoms, 25 k-points, spin-polarised): 10 s on 4 vCPUs (Intel Xeon).", "Together these used 2.1 vCPU-hours."]}}